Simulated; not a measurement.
{"formula": "Ti3MoC4", "space_group": "R-3m", "property": "Bader charges", "method": {"name": "r²SCAN, with Bader's analysis of the density", "program": "our DFT code", "known_error": "In our tests on over 100 crystals, our DFT code's and VASP's mean charges of an element differed by 0.01 e in the median, and by about 0.3 e at most, in perchlorates, where our DFT code's match a calculation with all the electrons."}, "notes": ["Sites are numbered by element in the order of the structure's list, and are given only where an element's atoms differ by 0.05 e or more.", "A Bader charge is not an oxidation state: in a salt it's usually smaller, and in an alloy it also counts how the atoms share the space.", "Our own script averages the atoms' charges, and gives any maximum of the density on a bond between two like atoms of a non-metal or metalloid to those atoms.", "Electrons between the atoms, as in an electride, count as an atom's unless the density has a maximum there."], "caution": "The crystal's structure or ground state is in some doubt; see the notes after the results.", "values": {"mean_charges_e": {"Ti": 1.8, "Mo": 1.54, "C": -1.73}, "charges_of_unlike_sites_e": {"C1": -1.64, "C2": -1.82}, "mean_basin_volumes_Å3": {"Ti": 7.8, "Mo": 10.9, "C": 11.8}}, "structure": {"cell": {"a": 3.056, "c": 30.126}, "sites": [["Ti", "3a", 0, 0, 0], ["Ti", "6c", 0, 0, 0.2504], ["Mo", "3b", 0, 0, 0.5], ["C", "6c", 0, 0, 0.1247], ["C", "6c", 0, 0, 0.375]], "relaxed_in": "r²SCAN", "starting_structure": "a calculated one, made by putting other elements into a structure from the Materials Project or the Crystallography Open Database and relaxing it with the learned potential PET-OMat"}, "ground_state": {"method": "r²SCAN", "program": "our DFT code", "energy_above_hull_meV_per_atom": 62, "magnetic_order": "none"}, "notes_on_the_results": {"notes": ["The remaining notes are on the crystal's structure and ground state.", "Another structure of this formula, one from Alexandria in space group I4/mmm, lies 20 meV per atom below the crystal."]}, "run_times": {"this_property": ["Our DFT code, r²SCAN single point with Bader charges (8 atoms, 1,024 k-points): 11 s on 4 vCPUs (AMD EPYC)."]}}